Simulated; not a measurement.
{"formula": "RbSnVCl6", "space_group": "P312", "property": "magnetic ground state among collinear orders", "method": {"name": "r²SCAN+U+rVV10 (U = 1 eV on V)", "program": "dft", "known_error": "On oxides and halides with a U in our tests, it told rightly whether a magnet has a net moment or is an antiferromagnet in 158 of 184, missed measured ordered moments by 0.3 μB on average, and gave an order to 10 of 11 that really have none. Its competing phases and elements may have used any of our builds. Put on one zero, their energies agreed within 0.13 meV per atom in nine of ten, but about one magnetic run in fifty ended in another state."}, "notes": ["The moments are spins alone, and a site's is that within a sphere whose radius is about 0.4 of its atom's shortest bond.", "The values with spin–orbit coupling rest on a further run, with no atom moved and the spins started along c. All the others leave it out.", "In our tests on five chlorides and bromides, the gap in r²SCAN with a U was up to 1.5 eV too narrow."], "caution": "Some of these results are doubtful; see the notes after them.", "values": {"magnetic_order": "ferromagnetic", "kind_of_order_is_decided_in_this_method": false, "net_moment_μB_per_formula_unit": 2.0, "magnetisation_T": 0.084, "site_moments_μB": {"V": 1.79}, "with_spin_orbit": {"sizes_of_spin_moments_μB": {"V": 1.79}, "net_spin_moment_μB_per_formula_unit": 2.0}, "without_it_on_the_same_k_points": {"sizes_of_spin_moments_μB": {"V": 1.79}, "net_spin_moment_μB_per_formula_unit": 2.0}, "list_of_orders": [{"order": "spins opposed in all of the V–V pairs at 6.77 Å and none at 6.89 Å", "energy_meV_per_magnetic_atom": -0.1}, {"order": "spins opposed in half of the V–V pairs at 6.77 Å and none at 6.89 Å", "energy_meV_per_magnetic_atom": 0.0}, {"order": "parallel spins", "energy_meV_per_magnetic_atom": 0}, {"order": "spins opposed in all of the V–V pairs at 6.77 Å and 2/3 at 6.89 Å", "energy_meV_per_magnetic_atom": 4.4}]}, "structure": {"cell": {"a": 6.887, "c": 6.769}, "sites": [["Rb", "1a", 0, 0, 0], ["Sn", "1d", "1/3", "2/3", 0.5], ["V", "1f", "2/3", "1/3", 0.5], ["Cl", "6l", 0.3892, 0.0443, 0.7069]], "relaxed_in": "r²SCAN+U+rVV10 (U = 1 eV on V)", "starting_structure": "a calculated one from the Alexandria database"}, "ground_state": {"method": "r²SCAN+U+rVV10", "program": "dft", "energy_above_hull_meV_per_atom": 87}, "notes_on_the_results": {"notes": ["By their coarse meshes of k-points, the list's energies can be several meV off.", "The magnetic order is undecided, since the lowest states are too close to rank with confidence. One of them has opposed spins and no net moment, and the values are for another.", "No state is clearly lower than this one, of those found from seven collinear starts. The list's distances and energies, per V, are from rougher runs with fewer k-points, on the structure relaxed from parallel spins. With the full k-points, and relaxed only where that promised a gain, the best other state lies 0.1 meV per V lower. That is so slight that parallel spins are shown by convention. The list leaves out further states, from +4.4 up.", "The electrons with a U may settle in several states, and this is the lowest that a search found in this cell."]}}